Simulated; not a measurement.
{"formula": "La2MnPt4Sb3", "space_group": "P-4m2", "property": "relaxed structure and formation energy", "method": {"name": "r²SCAN", "program": "our DFT code", "known_error": "On magnetic metals in our tests, it missed measured formation enthalpies by 0.08 eV per atom and volumes by 2% on average. Its competing phases and elements may have used any of our builds. Put on one zero, their energies agreed within 0.13 meV per atom in nine of ten, but about one magnetic run in fifty ended in another state."}, "notes": ["A learned potential took the relaxation's first steps, and DFT finished it. No distortion of lower symmetry was looked for, except any that an order of spins or orbitals brings, so the crystal may be unstable against one.", "The values with spin–orbit coupling rest on a further run, with no atom moved and the spins started along c. All the others leave it out. In our tests on six compounds, our DFT code and VASP differed by 0.01 eV per atom on average in the coupling's effect on the formation energy.", "The hull is built from a list of measured and predicted phases of these elements, in the same method. Most of those were relaxed by a learned potential and then loosely by DFT, which in a few left the potential's cell as it was.", "In our tests the cohesive energies of 22 transition metals missed by 0.4 eV per atom on average, and a compound carries its elements' errors in proportion.", "The states at the Fermi level are averaged over about 0.1 eV.", "A label such as Pt1 counts that element's sites, in the structure's order.", "Our list of phases has no other structure of this formula, so none was compared.", "r²SCAN can give a metal moments that are too large, or that the real one lacks, and can choose the wrong order."], "values": {"formation_energy_eV_per_atom": -0.987, "energy_above_hull_meV_per_atom": 67, "cohesive_energy_eV_per_atom": 5.13, "band_gap_eV": 0.0, "states_at_fermi_level_per_eV_per_atom": 0.42, "unenhanced_sommerfeld_coefficient_mJ_per_K2_per_mol_of_atoms": 0.99, "density_g_per_cm3": 11.1, "volume_Å3_per_atom": 22.12, "magnetic_order": "antiferromagnetic", "kind_of_order_is_decided_in_this_method": true, "net_moment_μB_per_formula_unit": 0.0, "formation_energy_with_spin_orbit_eV_per_atom": -0.96, "band_gap_with_spin_orbit_eV": 0.0, "states_at_fermi_level_with_spin_orbit_per_eV_per_atom": 0.44, "dimensions_of_bonding": 3, "is_polar": false, "nearest_neighbours_Å": {"Pt–Sb": 2.6, "Mn–Pt": 2.63, "La–Pt": 3.42}, "neighbours": {"La": "8 Pt (4 at 3.42 and 4 at 3.54 Å), 6 Sb (4 at 3.42 and 2 at 3.58 Å) and 2 Mn at 3.58 Å [1 more Sb at 3.96 Å]", "Mn": "4 Pt at 2.63 Å, 4 Sb at 3.23 Å and 4 La at 3.58 Å", "Pt1 and Pt2": "4 Sb at 2.68 Å, 4 Pt at 3.23 Å and 4 La at 3.42 Å", "Pt3": "3 Sb (1 at 2.60 and 2 at 2.63 Å), 2 Mn at 2.63 Å and 4 La at 3.54 Å", "Sb1": "4 Pt at 2.63 Å, 4 Mn at 3.23 Å and 4 La at 3.58 Å", "Sb2": "5 Pt (1 at 2.60 and 4 at 2.68 Å) and 4 La at 3.42 Å [1 more La at 3.96 Å]"}, "lowest_mixture_of_other_formulas": [{"formula": "LaPtSb", "space_group": "P6_3mc", "share_of_atoms": 0.567, "formation_energy_eV_per_atom": -1.339, "structure_is_by_analogy": true}, {"formula": "MnPt", "space_group": "P4/mmm", "share_of_atoms": 0.2, "formation_energy_eV_per_atom": -0.76, "structure_is_from": "the Materials Project"}, {"formula": "PtSb2", "space_group": "Pa-3", "share_of_atoms": 0.167, "formation_energy_eV_per_atom": -0.53, "structure_is_from": "the Materials Project"}, {"formula": "LaPt5", "space_group": "P6/mmm", "share_of_atoms": 0.067, "formation_energy_eV_per_atom": -0.83, "structure_is_from": "the Materials Project"}], "energy_above_that_mixture_meV_per_atom": 67}, "structure": {"cell": {"a": 4.564, "c": 10.621}, "sites": [["La", "2g", 0, 0.5, 0.2596], ["Mn", "1a", 0, 0, 0], ["Pt", "1c", 0.5, 0.5, 0.5], ["Pt", "1d", 0, 0, 0.5], ["Pt", "2g", 0, 0.5, 0.8771], ["Sb", "1b", 0.5, 0.5, 0], ["Sb", "2g", 0, 0.5, 0.6324]], "relaxed_in": "r²SCAN", "before_relaxation": {"source": "a calculated one from the Alexandria database", "space_group": "P-4m2", "cell": {"a": 4.554, "c": 10.76}, "sites": [["La", "2g", 0, 0.5, 0.257], ["Mn", "1a", 0, 0, 0], ["Pt", "1c", 0.5, 0.5, 0.5], ["Pt", "1d", 0, 0, 0.5], ["Pt", "2g", 0, 0.5, 0.8751], ["Sb", "1b", 0.5, 0.5, 0], ["Sb", "2g", 0, 0.5, 0.6336]]}}, "notes_on_the_results": {"notes": ["The formation energy is relative to double hcp La, antiferromagnetic δ-Mn (lower in r²SCAN than its usual form), fcc Pt and rhombohedral Sb."]}, "run_times": {"relaxation_and_ground_state": ["The learned potential PET-OMat, first guess at the structure, which DFT may not use (10 atoms): 8 s on 4 vCPUs (Intel Xeon).", "Our DFT code, r²SCAN single point, 7 runs (spin-polarised): from 17 s (10 atoms, 75 k-points) to 55 s (20 atoms, 72 k-points, light settings) on 4 vCPUs, summing to 4.2 min.", "Our DFT code, r²SCAN single point, 5 runs (spin-polarised): from 17 s (20 atoms, 72 k-points, light settings) to 4.6 min (40 atoms, 128 k-points) on 16 vCPUs (AMD EPYC), summing to 7.0 min.", "Our DFT code, r²SCAN relaxation, 3 runs (spin-polarised, 5 steps): from 18 s (10 atoms, 192 k-points) to 1.7 min (40 atoms, 49 k-points) on 16 vCPUs (AMD EPYC), summing to 2.7 min.", "Our DFT code, r²SCAN single point with band energies (20 atoms, 256 k-points, bands at 60 k-points, spin-polarised): 93 s on 16 vCPUs (AMD EPYC).", "Our DFT code, r²SCAN single point with density of states (20 atoms, 75 k-points, 600-point k-mesh for the density of states, spin-polarised): 52 s on 16 vCPUs (AMD EPYC).", "Our DFT code, r²SCAN+SOC single point with density of states (20 atoms, 75 k-points, 600-point k-mesh for the density of states): 92 s on 16 vCPUs (AMD EPYC).", "Together these used 3.9 vCPU-hours."]}}